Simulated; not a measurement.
{"formula": "YWB4", "space_group": "Pbam", "property": "self-trapping of a carrier as a small polaron", "of": {"carrier": "hole"}, "method": {"name": "r²SCAN supercell at one k-point, searched from several distortions in PBEsol, with the carrier's self-interaction avoided by taking its energy from an orbital of the distorted, neutral cell and its forces from a run with a twentieth of it, and corrected for the cell's size", "program": "VASP 6.6.1, with our DFT code for the permittivities, and pydefect 0.10.1 for the correction", "known_error": "In 34 cases in oxides and halides, of which only three were free holes, it agreed with measurement on whether a carrier traps itself."}, "notes": ["A starting distortion around a single atom was calculated for W and B, and for no other element.", "The values leave out spin–orbit coupling.", "The remaining notes are on the crystal's structure and ground state.", "In an intermetallic compound, boride, carbide or silicide of a transition metal, the gap in r²SCAN can be too wide as well as too narrow."], "values": {"trapping_energy_eV": 0.0}, "structure": {"cell": {"a": 6.03, "b": 11.653, "c": 3.62}, "sites": [["Y", "4g", 0.1272, 0.1494, 0], ["W", "4g", 0.1297, 0.4161, 0], ["B", "4h", 0.024, 0.693, 0.5], ["B", "4h", 0.1136, 0.5472, 0.5], ["B", "4h", 0.1341, 0.9681, 0.5], ["B", "4h", 0.214, 0.8139, 0.5]], "relaxed_in": "r²SCAN", "starting_structure": "a calculated one from the Materials Project"}, "ground_state": {"method": "r²SCAN", "program": "our DFT code", "energy_above_hull_meV_per_atom": 0, "magnetic_order": "none"}, "notes_on_the_results": {"notes": ["The supercell has 96 atoms, and its images lie 9.4 Å apart. In that cell, at one mean-value k-point, away from Γ, VASP relaxed four starting distortions with PBEsol, and then with r²SCAN the lowest that stayed localised. In r²SCAN, at that k-point, the undistorted cell's highest filled orbital is 82% on W, 11% on B and 7% on Y, counting only what lies within spheres about the atoms. The hole's level is the energy of the highest filled orbital of the distorted, neutral cell.", "A localised hole is only metastable, and costs 0.25 eV more than a free one at the valence-band top. So the trapping energy is given as 0. Its level lies 0.16 eV below that edge, and the distortion costs 0.09 eV.", "17% of its orbital is on one W, with 49% in all on three more W, up to 4.4 Å away. The first W's 10 bonds to B, of 2.36 to 2.40 Å, change by between −0.01 and +0.01 Å, and its bond to W, of 2.50 Å, lengthens by 0.03 Å.", "These energies already include pydefect's correction for the cell's small size, mostly for the ions' polarisation beyond it. It lowers the hole's energy by 0.01 eV and deepens its level by 0.03 eV, but those parts depend on the supercell, and only the totals belong to the crystal. The correction uses a high-frequency permittivity of 23 to 26 by axis, and a static permittivity of 28 to 33 by axis, from our DFT code's perturbation theory with r²SCAN. That functional gives this crystal a direct gap of only 0.43 eV, so the permittivity is a rough one, from a coarse k-mesh that avoids the points of high symmetry."]}, "run_times": {"this_property": ["Our DFT code, r²SCAN single point (24 atoms, 32 k-points): 9 s on 4 vCPUs (AMD EPYC).", "Our DFT code, r²SCAN DFPT permittivity and Born charges with their ground state (24 atoms, 30 k-points): 2.6 min on 16 vCPUs (AMD EPYC).", "Our DFT code, r²SCAN DFPT Γ-point phonons with their ground state (24 atoms, 30 k-points): 17 min on 16 vCPUs (AMD EPYC).", "pydefect, finite-size charge corrections, 5 runs: 4 to 8 s each on 4 vCPUs (AMD EPYC), summing to 31 s."]}}